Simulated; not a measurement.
{"formula": "V7Ir", "space_group": "I4/mmm", "property": "electric field gradients and quadrupole couplings", "method": {"name": "r²SCAN", "program": "dft", "known_error": "These runs use's own PAW data, which differ from the ground state's."}, "notes": ["The gradients are for atoms at rest. Vzz is the tensor's principal value of largest size. A coupling is the size of eQVzz/h, for the isotope's tabulated quadrupole moment Q (Stone, IAEA, INDC(NDS)-0833, 2021). A site's number counts its element's sites in the structure's order.", "Spin–orbit coupling is left out, which can move the gradients at and beside Ir. In our tests it moved some heavy elements' by next to nothing, and Bi's in Bi₂Se₃ by over half."], "caution": "Some of these results are doubtful; see the notes after them.", "structure": {"cell": {"a": 4.209, "c": 11.919}, "sites": [["V", "2a", 0, 0, 0], ["V", "4e", 0, 0, 0.2461], ["V", "8g", 0, 0.5, 0.1265], ["Ir", "2b", 0, 0, 0.5]], "relaxed_in": "r²SCAN", "starting_structure": "a calculated one from the Alexandria database"}, "values": {"sites": {"V1": {"Vzz_1e21_V_per_m2": -3.61, "asymmetry": 0.0, "isotope": "51V", "quadrupole_coupling_size_MHz": 4.53, "highest_NQR_line_MHz": 0.971}, "V2": {"Vzz_1e21_V_per_m2": 2.0, "asymmetry": 0.0, "isotope": "51V", "quadrupole_coupling_size_MHz": 2.52, "highest_NQR_line_MHz": 0.54}, "V3": {"Vzz_1e21_V_per_m2": -0.07, "asymmetry": 0.12, "isotope": "51V", "quadrupole_coupling_size_MHz": 0.082, "highest_NQR_line_MHz": 0.017}, "Ir": {"Vzz_1e21_V_per_m2": 5.55, "asymmetry": 0.0, "Vzz_axis": "along c", "isotope": "191Ir", "quadrupole_coupling_size_MHz": 110, "highest_NQR_line_MHz": 54.8}}}, "ground_state": {"method": "r²SCAN", "program": "dft", "energy_above_hull_meV_per_atom": 0, "magnetic_order": "none"}, "notes_on_the_results": {"notes": ["By Löwdin's projections in the DFT code, Ir's d orbitals hold 7.88 electrons, and dxy + dx²−y² − (dxz + dyz)/2 − dz² is +0.03, with z along the axis of Vzz. These counts move charge from anions to cations, so they compare only between sites with like neighbours, and to about 0.03 electron. A positive imbalance makes Vzz more positive, but uneven p orbitals, which aren't counted, often outweigh it.", "The gradient at Ir is less sure than the known error says.", "At V1, V2 and V3, a coarser mesh of k-points may change the gradient by up to a quarter, or by 0.04 × 10²¹ V/m² where it is small."]}, "run_times": {"this_property": ["r²SCAN single point with electric field gradients (8 atoms, 4,000 k-points): 55 s on 4 vCPUs (Intel Xeon).", "r²SCAN single point with electric field gradients on a coarser k-mesh as a check (8 atoms, 1,944 k-points): 54 s on 4 vCPUs (Intel Xeon).", "r²SCAN single point (8 atoms, 864 k-points): 20 s on 4 vCPUs (AMD EPYC).", "Together these used 8.6 vCPU-minutes."]}}